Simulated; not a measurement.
{"formula": "Ni2SnS3", "space_group": "P-3m1", "property": "altermagnetism and spin splitting", "method": {"name": "r²SCAN", "program": "dft", "known_error": "Its classing of a given order agreed with a second analysis for all 137 antiferromagnets in our tests, so it is as sure as the calculated order and structure."}, "notes": ["These values belong to the calculated collinear order, which may well not be the real one, and another order would have others.", "The values leave out spin–orbit coupling.", "The remaining notes are on the crystal's structure and ground state.", "Without a U, r²SCAN can turn an insulating sulfide or selenide with moments into a metal, as r²SCAN did GaV₄S₈ in our tests, though most such metals had no gap in HSE06 either.", "r²SCAN can give a metal moments that are too large, or that the real one lacks, and can choose the wrong order."], "caution": "The crystal's structure or ground state is in some doubt; see the notes after the results.", "values": {"is_altermagnet": false, "largest_spin_moment_within_a_sphere_μB": 1.26}, "structure": {"cell": {"a": 6.888, "c": 5.086}, "sites": [["Ni", "1a", 0, 0, 0], ["Ni", "3e", 0.5, 0, 0], ["Sn", "2d", "1/3", "2/3", 0.3883], ["S", "6i", 0.1769, 0.8231, 0.779]], "relaxed_in": "r²SCAN", "starting_structure": "a calculated one from the Alexandria database"}, "ground_state": {"method": "r²SCAN", "program": "dft", "energy_above_hull_meV_per_atom": 59, "magnetic_order": "antiferromagnetic"}, "notes_on_the_results": {"notes": ["In the calculated order, spins are opposed in all of the Ni1–Ni1 pairs at 5.09 Å and in 2/3 at 6.89 Å. An element's sites are numbered as they come in the structure. The real crystal's pattern can be another.", "It isn't an altermagnet, since a translation takes one spin's atoms to the other's, which makes the two spins' bands the same at every k-point. None of the orders that were searched is one.", "The remaining notes are on the crystal's structure and ground state.", "A non-collinear magnetic order, of which none was calculated, is likely to be lower."]}}